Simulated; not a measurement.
{"formula": "PaSiB", "space_group": "P-6m2", "property": "orbital make-up of the electronic states", "method": {"name": "r²SCAN, with Löwdin's projections of the states", "program": "our DFT code", "known_error": "In our tests on 61 crystals, our DFT code and VASP agreed within 0.05 eV on a centre and 1 point on a share nine times in ten, but another choice of orbitals often changes a share by 10 to 60% of itself, and typically moves a centre by 0.1 eV, or by 0.3 for an early metal's d and 0.7 for a metal's p."}, "notes": ["Our DFT code projects the states on free atoms' orbitals, made orthogonal by Löwdin's method, and our own script averages over energy, so counts and shares are approximate.", "A shell's centre is the mean energy of the middle 80% of its filled states, over all its element's atoms, and its marks are the means around their 10% and 90% points. Its count includes its share of the bonds, so a formally empty shell has one too.", "Energies are from the Fermi level, and states are counted down to −12 eV, or −17 for Pa 6d, Si 3p and B 2p. A shell may have gaps between its marks, so its centre is a mean and needn't be a level. Weight in a distant band can pull a mark far out, and the centre too.", "In reality the 5f states of Pa are much changed by spin–orbit coupling and by correlation, which are left out, so their figures are only a rough guide.", "Densities of states are of both spins, and are converged to about 5%, except beside narrow peaks and in dips. Those at the Fermi level are averaged over about 0.1 eV, so beside a steep edge they take in its tail.", "The rest of the states lies in shells that aren't named, such as most elements' outer s, or in no orbital, as between the atoms. Most metals' empty p shells aren't projected on, so their neighbours' counts and shares take in part of that weight.", "The d shell of Pa is wide enough to take in part of the neighbours' states, so its weight in the filled states and at the Fermi level can be too high.", "The remaining notes are on the crystal's structure and ground state.", "Few compounds of Pa have been made, so a missing competing phase is likelier than usual.", "DFT can miss strong correlation in the 5f bands of protactinium, so the real states at the Fermi level may be quite different."], "values": {"filled_shells": {"Pa 6d": {"electrons_per_atom": 2.9, "centre_eV": -3.59, "lower_mark_eV": -9.5, "upper_mark_eV": -0.9}, "Pa 5f": {"electrons_per_atom": 1.7, "centre_eV": -1.23, "lower_mark_eV": -4.5, "upper_mark_eV": -0.2}, "Si 3p": {"electrons_per_atom": 2.3, "centre_eV": -4.53, "lower_mark_eV": -8.8, "upper_mark_eV": -1.8}, "B 2p": {"electrons_per_atom": 2.6, "centre_eV": -4.18, "lower_mark_eV": -8.5, "upper_mark_eV": -1.5}}, "states_at_the_fermi_level_per_eV_per_atom": 0.43, "mean_states_per_eV_per_atom_in_ranges_from_the_fermi_level": {"−1.5 to 0 eV": 0.48, "−0.3 to 0 eV": 0.4, "0 to 0.3 eV": 0.51, "0 to 1.5 eV": 1.84}, "shares_at_the_fermi_level_percent": {"Pa 5f": 70, "Pa 6d": 15, "B 2p": 6, "Si 3p": 4, "the rest": 5}, "states_at_the_fermi_level_per_eV_per_atom_of_its_element": {"Pa 6d": 0.2, "Pa 5f": 0.9, "Si 3p": 0.045, "B 2p": 0.075}}, "structure": {"cell": {"a": 3.522, "c": 4.223}, "sites": [["Pa", "1a", 0, 0, 0], ["Si", "1d", "1/3", "2/3", 0.5], ["B", "1f", "2/3", "1/3", 0.5]], "relaxed_in": "r²SCAN", "starting_structure": "a calculated one from the Open Quantum Materials Database"}, "ground_state": {"method": "r²SCAN", "program": "our DFT code", "energy_above_hull_meV_per_atom": 13, "magnetic_order": "none"}, "notes_on_the_results": {"notes": ["Within 1.5 eV of the Fermi level the density of states, per eV and atom and averaged over about 0.1 eV, is highest (4.47) at the upper end of that range. Within 1.5 eV of the Fermi level it is lowest (0.27) at −1.45 eV."]}, "run_times": {"this_property": ["Our DFT code, r²SCAN single point with density of states (3 atoms, 1,296 k-points, 7,056-point k-mesh for the density of states): 8 s on 4 vCPUs (AMD EPYC)."]}}